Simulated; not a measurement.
{"formula": "MnCr2O4", "space_group": "Fd-3m", "property": "quasiparticle band gap", "method": {"name": "G₀W₀ from r²SCAN, without phonons or spin–orbit coupling, but for the values that name the coupling", "program": "VASP 6.6.1", "known_error": "In our tests on 16 magnetic insulators of 3d metals, G₀W₀ from r²SCAN missed the measured gap, mostly an optical one, by 0.35 eV on average and by 1.1 at worst, and was usually too narrow."}, "notes": ["Excitations within a partly filled d shell can absorb light far below this gap.", "VASP gives the quasiparticle levels, in the ground state's magnetic order, and our own scripts extrapolate them in k-points and basis and interpolate them between k-points.", "The remaining notes are on the crystal's structure and ground state.", "r²SCAN+U can choose the wrong magnetic order, or give one to a crystal that really has none."], "caution": "Some of these results are doubtful; see the notes after them.", "values": {"band_gap_eV": 3.62, "gap_type": "direct, or nearly so", "valence_top_at": "X", "conduction_bottom_at": "X", "least_direct_gap_eV": 3.62, "numerical_error_eV": 0.09, "band_gap_with_spin_orbit_eV": 3.62, "band_gap_in_r²SCAN_eV": 2.18, "distance_between_the_two_spins'_valence_tops_eV": 0.22, "distance_between_the_two_spins'_conduction_bottoms_eV": 0.0, "quasiparticle_weight_at_valence_top": 0.71, "quasiparticle_weight_at_conduction_bottom": 0.73}, "measured": ["Measured: band gap 2.5 eV (single crystal, 10 K, optical conductivity onset from reflectivity)."], "structure": {"origin_choice": 2, "cell": {"a": 8.45}, "sites": [["Mn", "8a", 0.125, 0.125, 0.125], ["Cr", "16d", 0.5, 0.5, 0.5], ["O", "32e", 0.2641, 0.2641, 0.2641]], "relaxed_in": "r²SCAN+U (U = 1.7 eV on Mn and 1 eV on Cr)", "starting_structure": "a measured one from the Crystallography Open Database"}, "ground_state": {"method": "r²SCAN+U", "program": "our DFT code", "energy_above_hull_meV_per_atom": 0, "band_gap_eV": 2.84, "magnetic_order": "ferrimagnetic"}, "notes_on_the_results": {"notes": ["The d orbitals of Cr and Mn are filled as in the ground state, but neither r²SCAN nor G₀W₀ has a U.", "Both edges belong to the majority spin.", "Other k-points, in another valley or along a flat band, lie so near an edge in energy that whether the gap is direct is too close to tell.", "In r²SCAN+U the valence-band top lies elsewhere, at Γ.", "The valence top of the majority spin lies 0.22 eV above the other spin's, and the two spins' conduction bottoms are level. So either spin may have the conduction bottom, whichever is named here. In r²SCAN+U the valence top belongs to the other spin.", "By their charge within the atoms' spheres, the states at the top are 70% Cr d and 21% O p, and those at the bottom 60% Cr d. In these runs r²SCAN's own gap is 2.18 eV, and these two states lie 2.47 eV apart in it. The electrons' permittivity ε∞, in the RPA on r²SCAN's orbitals, is 5.0 on the finest mesh, and 5.6 on the one before. The quasiparticles' weights Z are 0.71 at the top and 0.73 at the bottom.", "Convergence: meshes of 4 and 32 k-points, with the screening and the empty bands cut off at 100 eV, put the two edge states 3.78 eV apart. Extrapolating the mesh changes that by 0.00 eV, and extrapolating the basis by −0.16 eV. These steps are numerical, and only their sum is G₀W₀'s gap. The basis's effect was found on a coarse mesh, with cutoffs of up to 370 eV, and carried to these states by a fit on their orbitals. The gap's numerical error is about ±0.09 eV, mostly from the basis.", "With spin–orbit coupling and the spins along c, the gap is 3.62 eV and the two spins' conduction bottoms lie 0.03 eV apart. The shifts are those of like states in self-consistent r²SCAN+U, at the edges' k-points and others near them in energy. That run has a U of 4 eV, starts from the collinear filling of the d orbitals, and tries no other.", "The remaining notes are on the crystal's structure and ground state.", "The lowest calculated mixture of competing phases rests on the fitted energy of Cr, with which that metal's compounds are usually off by 0.1 eV for each of its atoms, and seldom by over 0.3. Alloys and other metal-rich compounds of Cr are left out in r²SCAN+U, and one of them might lower the mixture."]}, "run_times": {"this_property": ["Our DFT code, r²SCAN+U single point with band energies (14 atoms, 7×7×7 k-mesh, bands at 2 k-points, spin-polarised): 14 s on 4 vCPUs (Intel Xeon)."]}}